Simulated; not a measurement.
{"formula": "Sm2Bi2Ti3O12", "space_group": "I4/mmm", "property": "lattice thermal conductivity", "of": {"temperature_K": 300}, "method": {"name": "harmonic phonons by finite displacements in r²SCAN", "program": "Our DFT code for the forces and phonopy 4.13 for the interpolation, with our own scripts for the force constants and sums", "known_error": "In our tests of r²SCAN, 11 of 136 crystals with a measured structure had an imaginary mode, and in 7 crystals whose lowest mode was at 20i to 73i cm⁻¹, VASP's lay within 9 cm⁻¹ of it."}, "notes": ["Wavevectors q are in the reciprocal axes of the conventional cell.", "The vibrations are calculated without spin–orbit coupling, which can shift them with such heavy atoms.", "Our tests of these vibrations against measurement had no crystal with a partly filled 4f shell in the core.", "The remaining notes are on the crystal's structure and ground state.", "Sm is calculated as trivalent, with its 4f electrons held in the core, so their moment and levels are left out. Its PAW file is pslibrary's, regenerated with an added f projector that was set by agreement with VASP.", "Sm's empty 4f level may really lie below the conduction band, and narrow the gap.", "The gap in r²SCAN is usually too narrow, unless a real 4f level lies inside it.", "The ground state's values with spin–orbit coupling are our DFT code's without it, plus the changes that VASP finds in r²SCAN, since our DFT code can't add it with our PAW files that hold 4f electrons in the core."], "values": {"conductivity_W_per_m_K": null}, "structure": {"cell": {"a": 3.793, "c": 32.663}, "sites": [["Sm", "4e", 0, 0, 0.4343], ["Bi", "4e", 0, 0, 0.289], ["Ti", "2a", 0, 0, 0], ["Ti", "4e", 0, 0, 0.1271], ["O", "4c", 0, 0.5, 0], ["O", "4d", 0, 0.5, 0.25], ["O", "4e", 0, 0, 0.0587], ["O", "4e", 0, 0, 0.1815], ["O", "8g", 0, 0.5, 0.1136]], "relaxed_in": "r²SCAN", "starting_structure": "a calculated one from the Materials Project"}, "ground_state": {"method": "r²SCAN", "program": "our DFT code", "energy_above_hull_meV_per_atom": 35, "magnetic_order_without_4f_moments": "none"}, "notes_on_the_results": {"notes": ["No conductivity was calculated, since the Boltzmann equation needs every phonon to be real.", "There are imaginary modes at 4 of the 4 wavevectors that were calculated. The lowest calculated mode is 263i cm⁻¹ at q = (1/2, 1/2, 0). It has 100% of its kinetic energy on O, and moves the atoms mostly perpendicular to c. O moves furthest. So the crystal would distort at 0 K."]}, "run_times": {"this_property": ["Our DFT code, r²SCAN single point (19 atoms, 200 k-points): 28 s on 4 vCPUs (AMD EPYC).", "Our DFT code, r²SCAN single point, 56 runs: from 26 s (19 atoms, 200 k-points) to 73 s (38 atoms, 100 k-points) on 16 vCPUs (AMD EPYC), summing to 47 min.", "Our DFT code, r²SCAN DFPT permittivity and Born charges with their ground state (19 atoms, 81 k-points, 400-point k-mesh for the field's response in a reduced basis): 2.3 min on one H100 GPU.", "phonopy, phonon spectrum and thermal properties from given force constants (19 atoms): 6 s on 4 vCPUs (AMD EPYC).", "phonopy, phonon density of states from given force constants (19 atoms): 4 s on 4 vCPUs (AMD EPYC).", "Together these used 13 vCPU-hours and 2.3 min of an H100."]}}